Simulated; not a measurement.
{"material": "amorphous La₀.₉P₀.₁O₁.₆ on SiGe", "family": "amorphous insulators on silicon, germanium and other cubic channels", "design": {"channel": "SiGe", "host": "La", "guest": "P", "share": 0.1, "nitrogen": 0}, "what": "one cell of amorphous La₀.₉P₀.₁O₁.₆", "formula": "La32O58P4", "method": "Quenched from the melt with the learned potential PET-MAD, which also gave the vibrations, and relaxed with its cell in r²SCAN (our DFT code). The gap with vibrations is from one snapshot, so its difference from the gap at rest is noisy. A gap is at Γ. It passes over one filled level for every 20 anions, and up to as many empty ones that are spread over fewer than ten atoms. The optical permittivity is from r²SCAN in VASP.", "check_against_measurements": {"summary": "This method failed its check, against internal photoemission from one group on 12 channels and photoemission from seven groups on silicon. Between channels, a change in the insulator's conduction edge over the channel's valence edge was 0.68 eV off (root mean square), where 0.5 was allowed and predicting no change gives 0.70. A change of insulator was 0.69 eV off for electrons, against 0.64, and 0.87 for holes, against 0.92. Without silica, both were about twice as far off as predicting no change. Against internal photoemission, the conduction edges of insulators other than silica lay 0.5 eV too low on silicon, on average, and 0.5 eV too high on germanium. Barriers for holes were 0.7 eV too high on average, and Al₂O₃'s and HfO₂'s on silicon 0.9 to 2.3 eV too high. Nine of the alloy channels weren't compared, SiGe among them. The channel's gap, which the barrier for electrons subtracts, is unchecked, as are the density, the permittivity and the bonds.", "properties": {}}, "caveats": ["By our own rule, a cell is partly crystallised if its cations' strongest Bragg peak is over half a perfect crystal's. Glassy ones have 0.15 to 0.4 of it, and some lie between.", "The hybrid's gaps of these glasses can miss those of real films by about 2 eV either way. Silica's is 9.9 eV against a measured 8.9 (Afanas'ev and Stesmans, 2000)."], "quench_ps": 13.8, "partly_crystallised": true, "density_g_cm3": 5.941, "optical_permittivity_zz": 4.019, "gap_ev": {"r2scan": 4.088, "hse06": 5.109, "dielectric_dependent_pbe0": 5.836, "dielectric_dependent_pbe0_with_vibrations": 5.457}, "cations": {"La": {"anions_around": 6.844, "median_bond_angstrom": 2.492}, "P": {"anions_around": 4.0, "median_bond_angstrom": 1.542}}, "largest_force_left_ev_angstrom": 0.057, "structure_from_learned_potential": {"lattice_angstrom": [[11.52, 0.0, 0.0], [0.0, 11.52, 0.0], [0.0, 0.0, 11.52]], "sites_fractional": [["La", 0.1718, 0.6748, 0.6223], ["O", 0.2116, 0.2878, 0.1115], ["La", 0.1493, 0.7345, 0.002], ["La", 0.1983, 0.5949, 0.2758], ["O", 0.8597, 0.9662, 0.6666], ["La", 0.2703, 0.0142, 0.5573], ["La", 0.3701, 0.8993, 0.8594], ["O", 0.1662, 0.4699, 0.5721], ["O", 0.7585, 0.3847, 0.7221], ["P", 0.9394, 0.0763, 0.1088], ["O", 0.526, 0.5878, 0.4433], ["O", 0.3921, 0.1071, 0.9373], ["O", 0.1919, 0.7918, 0.1989], ["La", 0.6597, 0.4311, 0.9735], ["O", 0.8798, 0.925, 0.4106], ["La", 0.8715, 0.2261, 0.8723], ["O", 0.3512, 0.2118, 0.5337], ["La", 0.1916, 0.2159, 0.3097], ["O", 0.6581, 0.6492, 0.9221], ["O", 0.8649, 0.9794, 0.1627], ["O", 0.6029, 0.2701, 0.0824], ["P", 0.6536, 0.7012, 0.7985], ["O", 0.5543, 0.358, 0.7994], ["La", 0.192, 0.1292, 0.9815], ["La", 0.3635, 0.4259, 0.5333], ["P", 0.6428, 0.3228, 0.7042], ["O", 0.4248, 0.575, 0.2444], ["La", 0.5084, 0.6952, 0.0768], ["O", 0.0483, 0.2539, 0.4723], ["O", 0.208, 0.0148, 0.3576], ["O", 0.697, 0.0002, 0.9251], ["La", 0.0629, 0.8841, 0.3373], ["O", 0.5157, 0.7577, 0.3005], ["O", 0.4289, 0.9425, 0.45], ["La", 0.812, 0.8463, 0.0005], ["O", 0.9576, 0.1751, 0.7073], ["O", 0.5467, 0.3262, 0.3273], ["O", 0.8775, 0.4199, 0.9389], ["O", 0.7063, 0.4839, 0.158], ["La", 0.9276, 0.5846, 0.8132], ["O", 0.3627, 0.5985, 0.6618], ["O", 0.9029, 0.5667, 0.6034], ["La", 0.7325, 0.2953, 0.2584], ["O", 0.8801, 0.1962, 0.1096], ["O", 0.5757, 0.0171, 0.2539], ["La", 0.5599, 0.0719, 0.0601], ["O", 0.8176, 0.4282, 0.3838], ["O", 0.1794, 0.9236, 0.9235], ["La", 0.4178, 0.3602, 0.1768], ["O", 0.7305, 0.1516, 0.4147], ["O", 0.2866, 0.8384, 0.6679], ["O", 0.0204, 0.7609, 0.7375], ["La", 0.0081, 0.4582, 0.4473], ["O", 0.1209, 0.5495, 0.8494], ["O", 0.7728, 0.7625, 0.7846], ["O", 0.4543, 0.889, 0.064], ["O", 0.4723, 0.4942, 0.0129], ["La", 0.9008, 0.1077, 0.5154], ["O", 0.5579, 0.7947, 0.7939], ["La", 0.0481, 0.9629, 0.7536], ["O", 0.0588, 0.0807, 0.1691], ["O", 0.0194, 0.494, 0.2383], ["O", 0.0731, 0.9475, 0.5524], ["O", 0.2149, 0.1099, 0.7469], ["La", 0.4714, 0.7817, 0.584], ["La", 0.4184, 0.1893, 0.7529], ["O", 0.0736, 0.695, 0.4316], ["La", 0.8387, 0.6062, 0.2182], ["P", 0.455, 0.6501, 0.3503], ["O", 0.9591, 0.0435, 0.9774], ["La", 0.3384, 0.5226, 0.8543], ["O", 0.0708, 0.2675, 0.8978], ["La", 0.1258, 0.2903, 0.6889], ["La", 0.5223, 0.1496, 0.4161], ["O", 0.2743, 0.4036, 0.3435], ["O", 0.3426, 0.6885, 0.4132], ["La", 0.671, 0.9752, 0.7219], ["O", 0.7834, 0.6819, 0.3963], ["O", 0.2127, 0.5559, 0.0814], ["O", 0.3783, 0.1528, 0.2456], ["O", 0.3484, 0.711, 0.932], ["O", 0.9421, 0.6885, 0.0151], ["La", 0.699, 0.8804, 0.3351], ["O", 0.5866, 0.3486, 0.5857], ["O", 0.3095, 0.3544, 0.7411], ["O", 0.6641, 0.8458, 0.5525], ["La", 0.8787, 0.7843, 0.5641], ["La", 0.7158, 0.525, 0.5198], ["La", 0.0708, 0.422, 0.0405], ["O", 0.6331, 0.613, 0.7037], ["O", 0.4668, 0.0004, 0.694], ["O", 0.661, 0.1901, 0.7194], ["O", 0.714, 0.7692, 0.1478], ["La", 0.3706, 0.9354, 0.2575]]}, "structure_after_r2scan": {"lattice_angstrom": [[11.749, 0.053, -0.078], [0.053, 11.352, -0.0], [-0.078, -0.0, 11.519]], "sites_fractional": [["La", 0.169, 0.6946, 0.6119], ["O", 0.2105, 0.3168, 0.1148], ["La", 0.1403, 0.7596, 0.0119], ["La", 0.1926, 0.5939, 0.2724], ["O", 0.8638, 0.972, 0.6832], ["La", 0.2661, 0.0288, 0.5588], ["La", 0.3735, 0.9053, 0.8589], ["O", 0.1583, 0.4713, 0.5757], ["O", 0.787, 0.3406, 0.6334], ["P", 0.9432, 0.0642, 0.1074], ["O", 0.5185, 0.5844, 0.4458], ["O", 0.4057, 0.1121, 0.928], ["O", 0.1864, 0.8029, 0.205], ["La", 0.6531, 0.4339, 0.9618], ["O", 0.8779, 0.9382, 0.4237], ["La", 0.8749, 0.2137, 0.8763], ["O", 0.3656, 0.2161, 0.5405], ["La", 0.1765, 0.2294, 0.3048], ["O", 0.6618, 0.6646, 0.9425], ["O", 0.8919, 0.9593, 0.1738], ["O", 0.5932, 0.2779, 0.0784], ["P", 0.6583, 0.6906, 0.8105], ["O", 0.6575, 0.2782, 0.7996], ["La", 0.2183, 0.1387, 0.0032], ["La", 0.3564, 0.4334, 0.5407], ["P", 0.6732, 0.2878, 0.6659], ["O", 0.4207, 0.577, 0.2435], ["La", 0.5061, 0.6995, 0.0817], ["O", 0.0304, 0.253, 0.4487], ["O", 0.2016, 0.0297, 0.3626], ["O", 0.6887, 0.9918, 0.932], ["La", 0.0578, 0.8935, 0.344], ["O", 0.5109, 0.76, 0.3082], ["O", 0.4204, 0.9534, 0.455], ["La", 0.8087, 0.8412, 0.0046], ["O", 0.974, 0.1784, 0.7117], ["O", 0.5394, 0.3107, 0.3224], ["O", 0.8629, 0.4117, 0.9198], ["O", 0.7119, 0.4872, 0.1433], ["La", 0.9293, 0.587, 0.8133], ["O", 0.3517, 0.6087, 0.6627], ["O", 0.8955, 0.5782, 0.608], ["La", 0.7255, 0.299, 0.2496], ["O", 0.8666, 0.1754, 0.1073], ["O", 0.5628, 0.022, 0.264], ["La", 0.5547, 0.0742, 0.0657], ["O", 0.8048, 0.4435, 0.3779], ["O", 0.1887, 0.9415, 0.9274], ["La", 0.4146, 0.3605, 0.1721], ["O", 0.7348, 0.1551, 0.3918], ["O", 0.2911, 0.85, 0.6681], ["O", 0.0383, 0.758, 0.761], ["La", 0.9983, 0.4601, 0.4546], ["O", 0.1083, 0.4986, 0.8416], ["O", 0.7699, 0.7598, 0.788], ["O", 0.452, 0.8912, 0.0685], ["O", 0.4651, 0.4978, 0.0033], ["La", 0.8829, 0.1288, 0.5239], ["O", 0.5562, 0.7721, 0.7836], ["La", 0.0585, 0.9735, 0.7598], ["O", 0.0617, 0.0911, 0.1591], ["O", 0.0186, 0.4867, 0.245], ["O", 0.0816, 0.9153, 0.559], ["O", 0.2246, 0.1216, 0.745], ["La", 0.4654, 0.7929, 0.5806], ["La", 0.4322, 0.1979, 0.7477], ["O", 0.0693, 0.6892, 0.4205], ["La", 0.8357, 0.6059, 0.227], ["P", 0.4493, 0.6505, 0.3522], ["O", 0.952, 0.0216, 0.978], ["La", 0.3168, 0.5384, 0.8634], ["O", 0.0673, 0.2538, 0.9205], ["La", 0.1289, 0.31, 0.724], ["La", 0.5373, 0.1451, 0.4346], ["O", 0.2747, 0.4051, 0.3473], ["O", 0.3375, 0.6891, 0.4115], ["La", 0.6728, 0.9655, 0.7284], ["O", 0.7826, 0.6922, 0.4024], ["O", 0.1952, 0.5725, 0.0719], ["O", 0.349, 0.1372, 0.1844], ["O", 0.3375, 0.7229, 0.9403], ["O", 0.9434, 0.6823, 0.0159], ["La", 0.7008, 0.8851, 0.3373], ["O", 0.5729, 0.3564, 0.6102], ["O", 0.3239, 0.3636, 0.7522], ["O", 0.6628, 0.8466, 0.5561], ["La", 0.8802, 0.7951, 0.5702], ["La", 0.7125, 0.5334, 0.5236], ["La", 0.0573, 0.4273, 0.0403], ["O", 0.6595, 0.5746, 0.7447], ["O", 0.4746, 0.9999, 0.6975], ["O", 0.6669, 0.1578, 0.6231], ["O", 0.7133, 0.7755, 0.1598], ["La", 0.362, 0.9427, 0.2583]]}, "run_times": ["r²SCAN and HSE06 on the channel's crystal in our DFT code (8 atoms): 40 s on 16 vCPUs (AMD EPYC).", "melt, quench and vibrations of the glass with PET-MAD, 6 runs (94 atoms): 1,157 to 1,229 s each on 4 vCPUs (Intel Xeon).", "r²SCAN relaxation of the glass in our DFT code, 6 runs (94 atoms): 262 to 1,426 s each on 16 vCPUs (AMD EPYC, Intel Xeon).", "levels of the glass in our DFT code, once with HSE06 and twice with dielectric-dependent PBE0, 6 runs (94 atoms): 282 to 697 s each on 16 vCPUs (AMD EPYC, Intel Xeon).", "melt and quench of the insulator on the channel with PET-MAD, 10 runs (208 atoms): 437 to 889 s each on 16 vCPUs (AMD EPYC, Intel Xeon).", "r²SCAN relaxation of the stack in our DFT code, 10 runs (208 atoms): 221 to 964 s each on 16 vCPUs (AMD EPYC, Intel Xeon)."]}